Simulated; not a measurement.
{"formula": "HfPtGa6", "space_group": "R-3m", "property": "relaxed structure and formation energy", "method": {"name": "r²SCAN", "program": "dft", "known_error": "On alloys and other crystals with few anions or none in our tests, it missed measured formation enthalpies by 0.05 eV per atom and volumes by 1.5% on average. Its competing phases and elements may have used any of our builds. Put on one zero, their energies agreed within 0.13 meV per atom in nine of ten, but about one magnetic run in fifty ended in another state."}, "notes": ["A learned potential took the relaxation's first steps, and DFT finished it. No distortion of lower symmetry was looked for, except any that an order of spins or orbitals brings, so the crystal may be unstable against one.", "The values with spin–orbit coupling rest on a further run, with no atom moved. All the others leave it out.", "The hull is built from a list of measured and predicted phases of these elements, in the same method. Most of those were relaxed by a learned potential and then loosely by DFT, which in a few left the potential's cell as it was.", "In our tests the cohesive energies of 22 transition metals missed by 0.4 eV per atom on average, and a compound carries its elements' errors in proportion.", "The states at the Fermi level are averaged over about 0.1 eV.", "The formation energy is relative to hcp Hf, fcc Pt and α-Ga.", "Our list of phases has no other structure of this formula, so none was compared."], "structure": {"cell": {"a": 8.663, "c": 6.757}, "sites": [["Hf", "3a", 0, 0, 0], ["Pt", "3b", 0, 0, 0.5], ["Ga", "18h", 0.1487, 0.8513, 0.65]], "relaxed_in": "r²SCAN", "before_relaxation": {"source": "a calculated one from the Alexandria database", "space_group": "R-3m", "cell": {"a": 8.768, "c": 6.78}, "sites": [["Hf", "3a", 0, 0, 0], ["Pt", "3b", 0, 0, 0.5], ["Ga", "18h", 0.1493, 0.8507, 0.6478]]}}, "values": {"formation_energy_eV_per_atom": -0.344, "energy_above_hull_meV_per_atom": 101, "cohesive_energy_eV_per_atom": 3.98, "band_gap_eV": 0.0, "states_at_fermi_level_per_eV_per_atom": 0.28, "unenhanced_sommerfeld_coefficient_mJ_per_K2_per_mol_of_atoms": 0.67, "density_g_per_cm3": 8.98, "volume_Å3_per_atom": 18.3, "magnetic_order": "none", "formation_energy_with_spin_orbit_eV_per_atom": -0.34, "band_gap_with_spin_orbit_eV": 0.0, "states_at_fermi_level_with_spin_orbit_per_eV_per_atom": 0.28, "dimensions_of_bonding": 3, "is_polar": false, "nearest_neighbours_Å": {"Pt–Ga": 2.45, "Hf–Ga": 2.77}, "neighbours": {"Hf": "12 Ga (6 at 2.77 and 6 at 3.25 Å) and 2 Pt at 3.38 Å", "Pt": "6 Ga at 2.45 Å and 2 Hf at 3.38 Å", "Ga": "1 Pt at 2.45 Å, 5 Ga (1 at 2.54, 2 at 2.78 and 2 at 3.01 Å) and 2 Hf at 2.77 and 3.25 Å"}, "lowest_mixture_of_other_formulas": [{"formula": "HfGa3", "space_group": "I4/mmm", "share_of_atoms": 0.5, "formation_energy_eV_per_atom": -0.412, "structure_is_from": "the Materials Project"}, {"formula": "PtGa5", "space_group": "P2_1/m", "share_of_atoms": 0.25, "formation_energy_eV_per_atom": -0.323, "structure_is_from": "the Materials Project"}, {"formula": "PtGa2", "space_group": "Fm-3m", "share_of_atoms": 0.25, "formation_energy_eV_per_atom": -0.63, "structure_is_from": "the Materials Project"}], "energy_above_that_mixture_meV_per_atom": 101}, "notes_on_the_results": {"notes": ["No lower state came from starting with parallel or opposed spins."]}, "run_times": {"relaxation_and_ground_state": ["The learned potential PET-MAD, first guess at the structure, which DFT may not use (8 atoms): 10 s on 4 vCPUs (AMD EPYC).", "r²SCAN single point, 8 runs: from 9 s (8 atoms, 224 k-points, light settings) to 31 s (16 atoms, 112 k-points, spin-polarised, light settings) on 4 vCPUs (Intel Xeon), summing to 2.1 min.", "r²SCAN single point, 2 runs (16 atoms, spin-polarised, light settings): 22 s (104 k-points) and 41 s (128 k-points) on 16 vCPUs (Intel Xeon).", "r²SCAN relaxation (8 atoms, 7×7×7 k-mesh, 6 steps): 11 s on 16 vCPUs (Intel Xeon).", "r²SCAN single point with band energies (8 atoms, 7×7×7 k-mesh, bands at 189 k-points): 6 s on 16 vCPUs (AMD EPYC).", "r²SCAN single point with density of states (8 atoms, 180 k-points, 1,440-point k-mesh for the density of states): 25 s on 4 vCPUs (Intel Xeon).", "r²SCAN+SOC single point with density of states (8 atoms, 180 k-points, 1,440-point k-mesh for the density of states): 52 s on 16 vCPUs (Intel Xeon).", "Together these used 46 vCPU-minutes."]}}